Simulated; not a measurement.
{"formula": "NpIr3B2", "space_group": "P6/mmm", "property": "Mössbauer parameters", "of": {"nucleus": "237Np"}, "method": {"name": "r²SCAN", "program": "dft", "known_error": "In our tests its isomer shifts missed 6 measured ones by 6 mm/s on average, of a range of 92."}, "notes": ["The parameters are for atoms at rest. They are calculated with harder PAW data than usual. Velocities are for the γ ray of 59.54 keV. The coupling is eQVzz, for the ground level's tabulated quadrupole moment Q of +3886 mb (Stone, IAEA, INDC(NDS)-0833, 2021).", "The isomer shift is against NpAl₂, from the density at the nucleus by a straight line that is fitted to the measured shifts of 6 sites. So few sites, of which only one is in a metal, make the known error itself unsure. The one of Np(VI) was missed by 16 mm/s when it was left out of the fit. We haven't compared this nucleus's calculated couplings with measured ones.", "Spin–orbit coupling is left out, which can move the gradients at and beside Np and Ir. In our tests it moved some heavy elements' by next to nothing, and Bi's in Bi₂Se₃ by over half.", "The gradients are those of the magnetic state, whose order, uneven filling of the orbitals or slight distortion can give a site a gradient or an asymmetry that the structure's symmetry forbids.", "The remaining notes are on the crystal's structure and ground state.", "A partly filled 5f shell has several states in r²SCAN, and a calculation can end in one that is up to 0.1 eV per atom above the lowest, with another gap and another ranking of the magnetic orders. In our tests, r²SCAN's volumes for metals with moments on uranium, plutonium or americium ran from 6% too small to 15% too large.", "The ground state's moments on neptunium are the spins alone, without the orbital moments that spin–orbit coupling brings. The real moments on neptunium, and their order, may be quite different, and in many such metals they vanish.", "DFT can miss strong correlation in the 5f bands of neptunium, so the real states at the Fermi level may be quite different.", "r²SCAN can give a metal moments that are too large, or that the real one lacks, and can choose the wrong order."], "caution": "The crystal's structure or ground state is in some doubt; see the notes after the results.", "values": {"sites": {"Np": {"isomer_shift_mm_per_s": 6, "quadrupole_coupling_mm_per_s": null}}}, "structure": {"cell": {"a": 5.549, "c": 3.043}, "sites": [["Np", "1a", 0, 0, 0], ["Ir", "3g", 0.5, 0, 0.5], ["B", "2c", "1/3", "2/3", 0]], "relaxed_in": "r²SCAN", "starting_structure": "a calculated one, made by putting other elements into a structure from the Materials Project or the Crystallography Open Database and relaxing it with the learned potential PET-OMat"}, "ground_state": {"method": "r²SCAN", "program": "dft", "energy_above_hull_meV_per_atom": 0, "magnetic_order": "ferromagnetic", "kind_of_order_is_decided_in_this_method": false}, "notes_on_the_results": {"notes": ["At Np the calculation gives a quadrupole coupling eQVzz of +113.84 mm/s, from Vzz = +58.2 along c (towards a neighbouring Np) and η = 0.01, with Vzz in 10²¹ V/m².", "No quadrupole coupling is given as a value, since the f shell may be partly filled, and this calculation can't be relied on for which of its orbitals are filled.", "No hyperfine field is given, since at Np it usually comes mostly from the 5f electrons' orbital moment, which needs spin–orbit coupling.", "The remaining notes are on the crystal's structure and ground state.", "The magnetic order is undecided, since an order that lay near or below parallel spins in rougher runs has no final run on this structure.", "A distortion to a lower symmetry shifts atoms by up to 0.02 Å, which is averaged out in the structure that is given."]}, "run_times": {"this_property": ["r²SCAN single point with electric field gradients (24 atoms, 576 k-points, spin-polarised, 800 eV cutoff): 25 min on 32 vCPUs (Intel Xeon).", "r²SCAN single point with electric field gradients (24 atoms, 294 k-points, spin-polarised, 800 eV cutoff): 19 min on 16 vCPUs (AMD EPYC).", "Together these used 19 vCPU-hours."]}}